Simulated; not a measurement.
{"material": "amorphous Al₅₁Ti₂₉La₂₀ oxide", "family": "amorphous high-κ oxides", "design": {"base": "Al", "second": "Ti", "second_percent": 29, "third": "La", "third_percent": 20, "fourth": null, "fourth_percent": 0, "nitrogen": 0}, "nominal_atomic_percent": {"Al": 19.28, "La": 7.56, "O": 62.19, "Ti": 10.96}, "method": "One cell of this glass, which learned potentials quenched from the melt and DFT then relaxed. One cell's values scatter about the glass's. Springs kept the hot anions from pairing. So fast a quench leaves more disorder than a real glass has, and the composition may really crystallise or unmix. VASP then calculated the cells in r²SCAN+rVV10 at one k-point, without spin. A cell counts as relaxed if no force is over 0.15 eV/Å. A learned potential proposes how the ions follow a strain or a field, and directions in which it slides are pinned. That can leave one cell's modulus a fifth too high. The moduli are Voigt's averages, an upper bound. Neighbours are counted within 1.32 times the cation's usual distance to its three nearest anions, and their means are over the cations. The mean bond length averages each kind of bond's median. The formation energy is from the elements' crystals and molecules, whose runs had their own cutoff and k-meshes, with no correction. The electrons' responses are plain r²SCAN's. The spectrum is of independent electrons on a finer mesh, with the empty bands raised by HSE06's shift. Tauc's line is fitted where α is 30,000 to 200,000 per cm, and no gap is given where it ends well below the cells' lowest transitions. The index is at 633 nm, from ε∞ in a finite field, with that spectrum's dispersion.", "check_against_measurements": {"summary": "Against measurements on dense films and bulk glasses of oxides and oxynitrides, this method's mean error, and its root-mean-square error in a change, were: density 1% low and 5% (45 cases); Young's modulus 18% low and 21% (29 cases); index 1% high and 3% (34 cases); dielectric constant κ 3% low and 37% (76 cases); Tauc gap 13% low and 23% (31 cases, and 1 with no value). Over amorphous materials of all sorts, they were 1% high and 2% for 50 bond lengths, and 1% high and 13% for 53 coordination numbers. No formation energy or thermal conductivity was compared.", "properties": {"density": {"bar": "met", "least_change_taken_as_resolved": "12%"}, "Young's modulus": {"bar": "missed, with an error in a change of 21% (23% among films), against a bar of 11% and 64% for predicting no change", "least_change_taken_as_resolved": "26%"}, "refractive index": {"bar": "missed, with an error in a change of 4.1% among films, against a bar of 3.5% and 19% for predicting no change", "least_change_taken_as_resolved": "7%"}, "dielectric constant κ": {"bar": "missed, with an error in a change of 37% (45% among films), against a bar of 15% and 90% for predicting no change", "least_change_taken_as_resolved": "57%"}, "Tauc gap": {"bar": "missed, with an error in a change of 23%, against a bar of 9% and 39% for predicting no change", "least_change_taken_as_resolved": "26%"}, "mean bond length": {"bar": "missed, with an error in a change of 2.7% among films, against a bar of 2% and 22% for predicting no change", "least_change_taken_as_resolved": "4%"}, "mean coordination number": {"bar": "missed, with an error in a change of 13% (15% among films), against a bar of 10% and 69% for predicting no change", "least_change_taken_as_resolved": "17%"}}}, "atoms_in_the_cell": {"Al": 19, "La": 7, "O": 61, "Ti": 11}, "density_g_per_cm3": 4.342, "youngs_modulus_gpa": 136.445, "mean_coordination": 5.676, "mean_bond_length_angstrom": 2.092, "formation_energy_ev_per_atom": -3.386, "bulk_modulus_gpa": 117.199, "shear_modulus_gpa": 52.239, "failures": [], "structure_from_the_learned_potential": {"cubic_cell_side_angstrom": 10.449, "positions_angstrom": {"Al": [[0.84, 2.254, 1.967], [2.452, 3.903, 7.17], [1.863, 4.973, 2.85], [3.084, 0.062, 2.01], [5.804, 7.536, 1.477], [0.046, 5.239, 5.504], [6.436, 6.561, 9.519], [4.225, 5.773, 7.88], [0.035, 8.917, 9.721], [9.779, 10.073, 7.218], [6.593, 4.667, 2.156], [7.486, 6.636, 3.808], [9.627, 10.197, 1.978], [5.243, 3.806, 10.007], [9.093, 5.103, 8.554], [7.641, 4.885, 6.096], [0.506, 2.259, 7.192], [3.919, 2.981, 1.852], [8.529, 7.506, 7.08]], "La": [[3.38, 0.803, 9.193], [6.682, 1.252, 1.227], [1.653, 7.774, 7.38], [7.164, 1.92, 7.883], [9.65, 6.334, 1.105], [3.891, 7.718, 4.19], [7.711, 9.713, 4.57]], "O": [[8.196, 6.036, 9.713], [3.914, 7.03, 6.588], [0.856, 3.892, 6.401], [1.227, 7.571, 9.854], [5.922, 0.778, 3.746], [2.548, 5.142, 8.474], [4.028, 7.528, 1.613], [1.365, 2.599, 0.101], [5.365, 1.566, 6.079], [2.596, 9.556, 0.599], [9.961, 8.861, 0.915], [7.975, 1.617, 5.336], [1.698, 5.648, 1.152], [9.108, 7.522, 3.668], [3.854, 9.812, 3.377], [4.574, 3.044, 3.633], [8.019, 10.229, 7.308], [7.938, 3.001, 10.29], [9.944, 1.252, 1.096], [1.034, 6.731, 5.375], [0.34, 5.022, 3.668], [5.31, 2.2, 9.317], [3.572, 3.908, 0.165], [9.744, 2.093, 8.437], [0.645, 9.947, 8.437], [8.964, 4.417, 5.073], [1.494, 7.746, 2.692], [1.674, 9.22, 5.117], [3.189, 5.438, 3.882], [9.638, 8.62, 6.117], [7.532, 6.624, 5.628], [0.133, 0.885, 6.162], [3.917, 4.453, 6.466], [1.618, 0.744, 2.61], [10.402, 2.248, 3.665], [6.874, 7.613, 7.9], [9.129, 8.379, 8.692], [5.644, 9.964, 8.584], [6.107, 5.9, 0.864], [4.613, 7.226, 8.97], [2.169, 2.328, 7.85], [6.656, 8.238, 0.082], [6.272, 3.956, 5.574], [9.686, 6.092, 7.178], [5.845, 5.51, 3.633], [2.757, 1.196, 5.109], [7.954, 10.287, 2.402], [4.064, 1.304, 1.268], [8.133, 5.462, 2.582], [5.601, 5.003, 8.776], [3.279, 9.398, 7.762], [5.613, 3.466, 1.298], [2.262, 3.326, 2.414], [10.156, 9.879, 3.676], [10.411, 4.513, 9.555], [5.165, 9.261, 5.693], [10.022, 3.746, 1.577], [7.887, 0.321, 9.903], [7.991, 4.154, 7.62], [6.416, 7.914, 3.107], [7.455, 3.092, 3.009]], "Ti": [[7.371, 9.309, 9.092], [1.189, 0.523, 4.558], [4.878, 8.56, 7.596], [9.327, 3.641, 3.338], [9.652, 2.64, 10.24], [1.831, 4.346, 10.196], [2.321, 7.768, 1.021], [4.487, 0.429, 4.981], [6.582, 2.31, 4.612], [4.612, 4.478, 4.653], [0.314, 8.093, 4.234]]}}, "structure_relaxed_by_dft": {"cubic_cell_side_angstrom": 10.454, "positions_angstrom": {"Al": [[0.837, 2.255, 1.965], [2.456, 3.908, 7.177], [1.861, 4.973, 2.847], [3.085, 0.057, 2.013], [5.805, 7.531, 1.474], [0.05, 5.245, 5.51], [6.439, 6.568, 9.514], [4.224, 5.78, 7.885], [0.034, 8.917, 9.725], [9.787, 10.102, 7.212], [6.596, 4.667, 2.164], [7.495, 6.636, 3.809], [9.626, 10.192, 1.981], [5.247, 3.821, 10.025], [9.1, 5.1, 8.557], [7.641, 4.886, 6.101], [0.505, 2.27, 7.2], [3.918, 2.982, 1.857], [8.54, 7.511, 7.089]], "La": [[3.374, 0.805, 9.212], [6.689, 1.264, 1.247], [1.662, 7.806, 7.372], [7.143, 1.917, 7.888], [9.657, 6.338, 1.101], [3.904, 7.71, 4.184], [7.697, 9.705, 4.578]], "O": [[8.202, 6.037, 9.712], [3.917, 7.04, 6.59], [0.861, 3.896, 6.402], [1.225, 7.573, 9.856], [5.919, 0.787, 3.745], [2.552, 5.141, 8.487], [4.03, 7.519, 1.614], [1.365, 2.578, 0.101], [5.371, 1.566, 6.076], [2.601, 9.552, 0.605], [9.965, 8.859, 0.916], [7.984, 1.612, 5.335], [1.687, 5.648, 1.157], [9.111, 7.527, 3.666], [3.855, 9.817, 3.382], [4.559, 3.044, 3.635], [8.022, 10.236, 7.319], [7.944, 3.013, 10.306], [9.947, 1.242, 1.101], [1.028, 6.739, 5.372], [0.338, 5.023, 3.67], [5.305, 2.207, 9.336], [3.575, 3.911, 0.175], [9.741, 2.084, 8.439], [0.642, 9.951, 8.44], [8.969, 4.425, 5.077], [1.497, 7.764, 2.691], [1.667, 9.227, 5.124], [3.188, 5.436, 3.876], [9.639, 8.636, 6.122], [7.538, 6.624, 5.63], [0.141, 0.899, 6.164], [3.925, 4.458, 6.475], [1.621, 0.75, 2.606], [10.41, 2.247, 3.667], [6.883, 7.615, 7.904], [9.132, 8.382, 8.702], [5.657, 9.97, 8.582], [6.115, 5.896, 0.857], [4.621, 7.236, 8.962], [2.165, 2.336, 7.865], [6.648, 8.243, 0.081], [6.278, 3.958, 5.567], [9.692, 6.092, 7.177], [5.845, 5.512, 3.629], [2.763, 1.195, 5.102], [7.954, 10.282, 2.41], [4.069, 1.3, 1.277], [8.142, 5.459, 2.587], [5.6, 5.01, 8.783], [3.295, 9.426, 7.743], [5.61, 3.473, 1.312], [2.257, 3.329, 2.406], [10.169, 9.891, 3.674], [10.419, 4.498, 9.551], [5.191, 9.266, 5.693], [10.036, 3.733, 1.579], [7.887, 0.328, 9.917], [8.001, 4.15, 7.622], [6.417, 7.911, 3.105], [7.465, 3.093, 3.009]], "Ti": [[7.384, 9.319, 9.093], [1.181, 0.534, 4.552], [4.888, 8.573, 7.585], [9.335, 3.647, 3.344], [9.655, 2.624, 10.245], [1.826, 4.33, 10.208], [2.319, 7.764, 1.018], [4.486, 0.423, 4.983], [6.591, 2.308, 4.615], [4.61, 4.478, 4.658], [0.316, 8.107, 4.239]]}}, "run_times": ["melt and quench on the learned potential PET-MAD-S 1.6 (with VASP's single points, to correct its pressure), 6 runs (98 to 103 atoms): 4,591 to 7,649 s each on 4 vCPUs (AMD EPYC).", "r²SCAN+rVV10 relaxation in VASP, 6 runs (98 to 103 atoms): 318 to 1,140 s each on 16 vCPUs (AMD EPYC, Intel Xeon).", "r²SCAN response to a field in VASP, 4 runs (98 to 103 atoms): 959 to 2,683 s each on 16 vCPUs (AMD EPYC, Intel Xeon).", "r²SCAN+rVV10 force constants in VASP, 4 runs (98 to 103 atoms): 591 to 858 s each on 16 vCPUs (AMD EPYC, Intel Xeon).", "r²SCAN+rVV10 elastic constants in VASP, with no result: 1,912 s on 16 vCPUs (AMD EPYC).", "HSE06 levels in VASP, 4 runs (98 to 103 atoms): 217 to 337 s each on 16 vCPUs (AMD EPYC, Intel Xeon).", "r²SCAN optical spectrum in VASP, 4 runs (98 to 103 atoms): 845 to 1,872 s each on 16 vCPUs (AMD EPYC).", "r²SCAN+rVV10 elastic constants in VASP, 5 runs (98 to 103 atoms): 849 to 2,222 s each on 16 vCPUs (AMD EPYC, Intel Xeon)."]}